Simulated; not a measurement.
{"material": "amorphous Si₀.₉Ta₀.₁O₁.₂₅N₀.₅₃ on 4H-SiC", "family": "amorphous insulators on GaN and silicon carbide", "design": {"channel": "4H-SiC", "host": "Si", "guest": "Ta", "share": 0.1, "nitrogen": 0.3}, "what": "one periodic stack of amorphous Si₀.₉Ta₀.₁O₁.₂₅N₀.₅₃ and 4H-SiC(0001), with two interfaces", "formula": "Ta4C120H24N24O58Si156", "method": "Quenched from the melt with the learned potential PET-MAD, and partly relaxed in r²SCAN with the channel's inner planes held. The barriers use this stack's line-up, HSE06 edges for the channel, and dielectric-dependent PBE0 edges for the vibrating glass. The channel is two mirrored halves, whose backs are capped with hydrogen and face each other across a gap.", "check_against_measurements": {"summary": "Barriers for holes were compared with 18 photoemission values from three groups, mostly of simple oxides on GaN. A change of insulator within one group's values was 0.63 eV off, against 1.03 eV for predicting no change, but among the metal oxides alone it was hardly better than predicting no change. Barriers for electrons failed the same check (1.6 eV off, no better than no change), and oxynitrides, the interface's own dipole and the other properties are unchecked.", "properties": {"barrier for holes": {"bar": "missed, with an error in a change of 0.63 eV, where 0.5 was allowed and predicting no change gives 1.03", "least_change_taken_as_resolved": "0.65 eV"}}, "failed": {"barrier for electrons": "an error in a change of 1.63 eV, against a bar of 0.50 and 1.60 for predicting no change"}}, "known_limit": "Against 12 measured cases on GaN and SiC, ten of this method's conduction edges were within about 0.8 eV, as often high as low. MgO's was about 3 eV too low, and that of an oxide of Al and Ti 1.5 eV too high. So a change in the barrier for electrons between insulators was no better than predicting none.", "caveats": ["By our own rule, a cell is partly crystallised if its cations' strongest Bragg peak is over half a perfect crystal's. Glassy ones have 0.15 to 0.4 of it, and some lie between.", "The hybrid's gaps of these glasses can miss those of real films by about 2 eV either way. Silica's is 9.9 eV against a measured 8.9 (Afanas'ev and Stesmans, 2000), and MgO's barriers on GaN are 2.3 eV for holes and 0.1 for electrons, against a measured 1.2 and 2.8 (Supardan and colleagues, 2019)."], "against_photoemission": "This very pair wasn't compared. In the check's SiO₂ on 4H-SiC, the insulator's conduction edge over the channel's valence edge is 0.13 eV above one group's measured value, and the barrier for holes is 0.88 eV above one group's measured value. Nitrogen moves the valence edge, and this design may miss by another amount.", "quench_ps": 13.8, "partly_crystallised": false, "strongest_bragg_peak_of_the_cations": 0.223, "barriers_ev": {"electrons": 2.927, "holes": 0.46}, "r2scan_gap_at_one_k_point_ev": 0.163, "largest_force_left_ev_angstrom": 0.064, "structure_from_learned_potential": {"lattice_angstrom": [[9.228, 5.328, 0.0], [-9.228, 5.328, 0.0], [0.0, 0.0, 45.881]], "sites_fractional": [["Si", 0.9947, 0.4934, 0.5981], ["Si", 0.1603, 0.8274, 0.5971], ["Si", 0.0027, 0.0022, 0.5952], ["Si", 0.1697, 0.3375, 0.5981], ["Si", 0.3313, 0.6699, 0.5974], ["Si", 0.333, 0.17, 0.5983], ["Si", 0.4987, 0.5128, 0.6002], ["Si", 0.6717, 0.8368, 0.5957], ["Si", 0.5069, 0.0114, 0.6001], ["Si", 0.6635, 0.3357, 0.5976], ["Si", 0.8297, 0.6672, 0.5971], ["Si", 0.8369, 0.1687, 0.5944], ["C", 0.1631, 0.6631, 0.5839], ["C", 0.3333, 0.9998, 0.5857], ["C", 0.1682, 0.1701, 0.5837], ["C", 0.3339, 0.5047, 0.5841], ["C", 0.5029, 0.8395, 0.5859], ["C", 0.4986, 0.3412, 0.5853], ["C", 0.6655, 0.6687, 0.5832], ["C", 0.8344, 0.0006, 0.5818], ["C", 0.6684, 0.1716, 0.5833], ["C", 0.8323, 0.5018, 0.5845], ["C", 0.9977, 0.833, 0.5833], ["C", 0.0034, 0.3354, 0.5827], ["Si", 0.1657, 0.6653, 0.5425], ["Si", 0.3337, 0.0, 0.5433], ["Si", 0.1673, 0.1677, 0.5424], ["Si", 0.3336, 0.5005, 0.5427], ["Si", 0.5006, 0.835, 0.543], ["Si", 0.4996, 0.3354, 0.5433], ["Si", 0.666, 0.6664, 0.5422], ["Si", 0.8332, 0.9997, 0.5414], ["Si", 0.6663, 0.1674, 0.5423], ["Si", 0.8332, 0.5002, 0.5427], ["Si", 0.9994, 0.8329, 0.5421], ["Si", 0.0012, 0.3343, 0.542], ["C", 0.1667, 0.5, 0.5288], ["C", 0.3333, 0.8333, 0.5288], ["C", 0.1667, 1.0, 0.5288], ["C", 0.3333, 0.3333, 0.5288], ["C", 0.5, 0.6667, 0.5288], ["C", 0.5, 0.1667, 0.5288], ["C", 0.6667, 0.5, 0.5288], ["C", 0.8333, 0.8333, 0.5288], ["C", 0.6667, 1.0, 0.5288], ["C", 0.8333, 0.3333, 0.5288], ["C", 0.0, 0.6667, 0.5288], ["C", 0.0, 0.1667, 0.5288], ["Si", 0.1667, 0.5, 0.4875], ["Si", 0.3333, 0.8333, 0.4875], ["Si", 0.1667, 1.0, 0.4875], ["Si", 0.3333, 0.3333, 0.4875], ["Si", 0.5, 0.6667, 0.4875], ["Si", 0.5, 0.1667, 0.4875], ["Si", 0.6667, 0.5, 0.4875], ["Si", 0.8333, 0.8333, 0.4875], ["Si", 0.6667, 1.0, 0.4875], ["Si", 0.8333, 0.3333, 0.4875], ["Si", 0.0, 0.6667, 0.4875], ["Si", 0.0, 0.1667, 0.4875], ["C", 0.1667, 0.6667, 0.4738], ["C", 0.3333, 0.0, 0.4738], ["C", 0.1667, 0.1667, 0.4738], ["C", 0.3333, 0.5, 0.4738], ["C", 0.5, 0.8333, 0.4738], ["C", 0.5, 0.3333, 0.4738], ["C", 0.6667, 0.6667, 0.4738], ["C", 0.8333, 0.0, 0.4738], ["C", 0.6667, 0.1667, 0.4738], ["C", 0.8333, 0.5, 0.4738], ["C", 0.0, 0.8333, 0.4738], ["C", 0.0, 0.3333, 0.4738], ["Si", 0.1667, 0.6667, 0.4326], ["Si", 0.3333, 0.0, 0.4326], ["Si", 0.1667, 0.1667, 0.4326], ["Si", 0.3333, 0.5, 0.4326], ["Si", 0.5, 0.8333, 0.4326], ["Si", 0.5, 0.3333, 0.4326], ["Si", 0.6667, 0.6667, 0.4326], ["Si", 0.8333, 0.0, 0.4326], ["Si", 0.6667, 0.1667, 0.4326], ["Si", 0.8333, 0.5, 0.4326], ["Si", 0.0, 0.8333, 0.4326], ["Si", 0.0, 0.3333, 0.4326], ["C", 1.0, 0.5, 0.4191], ["C", 0.1667, 0.8333, 0.4191], ["C", 0.0, 0.0, 0.4191], ["C", 0.1667, 0.3333, 0.4191], ["C", 0.3333, 0.6667, 0.4191], ["C", 0.3333, 0.1667, 0.4191], ["C", 0.5, 0.5, 0.4191], ["C", 0.6667, 0.8333, 0.4191], ["C", 0.5, 1.0, 0.4191], ["C", 0.6667, 0.3333, 0.4191], ["C", 0.8333, 0.6667, 0.4191], ["C", 0.8333, 0.1667, 0.4191], ["Si", 1.0, 0.5, 0.3778], ["Si", 0.1667, 0.8333, 0.3778], ["Si", 0.0, 0.0, 0.3778], ["Si", 0.1667, 0.3333, 0.3778], ["Si", 0.3333, 0.6667, 0.3778], ["Si", 0.3333, 0.1667, 0.3778], ["Si", 0.5, 0.5, 0.3778], ["Si", 0.6667, 0.8333, 0.3778], ["Si", 0.5, 1.0, 0.3778], ["Si", 0.6667, 0.3333, 0.3778], ["Si", 0.8333, 0.6667, 0.3778], ["Si", 0.8333, 0.1667, 0.3778], ["C", 0.1667, 0.6667, 0.364], ["C", 0.3333, 0.0, 0.364], ["C", 0.1667, 0.1667, 0.364], ["C", 0.3333, 0.5, 0.364], ["C", 0.5, 0.8333, 0.364], ["C", 0.5, 0.3333, 0.364], ["C", 0.6667, 0.6667, 0.364], ["C", 0.8333, 0.0, 0.364], ["C", 0.6667, 0.1667, 0.364], ["C", 0.8333, 0.5, 0.364], ["C", 0.0, 0.8333, 0.364], ["C", 0.0, 0.3333, 0.364], ["H", 0.1667, 0.6667, 0.3407], ["H", 0.3333, 0.0, 0.3407], ["H", 0.1667, 0.1667, 0.3407], ["H", 0.3333, 0.5, 0.3407], ["H", 0.5, 0.8333, 0.3407], ["H", 0.5, 0.3333, 0.3407], ["H", 0.6667, 0.6667, 0.3407], ["H", 0.8333, 0.0, 0.3407], ["H", 0.6667, 0.1667, 0.3407], ["H", 0.8333, 0.5, 0.3407], ["H", 0.0, 0.8333, 0.3407], ["H", 0.0, 0.3333, 0.3407], ["Si", 0.9902, 0.4964, 0.9983], ["Si", 0.1582, 0.8377, 0.9974], ["Si", 0.0069, 0.0139, 0.0023], ["Si", 0.1714, 0.3441, 0.0003], ["Si", 0.331, 0.6688, 0.0005], ["Si", 0.336, 0.1776, 0.9971], ["Si", 0.5003, 0.5061, 0.9988], ["Si", 0.6724, 0.8384, 0.9999], ["Si", 0.5009, 0.0038, 0.0066], ["Si", 0.662, 0.3332, 0.0021], ["Si", 0.8354, 0.6707, 0.0004], ["Si", 0.8376, 0.1666, 0.9993], ["C", 0.1617, 0.6698, 0.0112], ["C", 0.3321, 0.0045, 0.0106], ["C", 0.1737, 0.1765, 0.0144], ["C", 0.3364, 0.5072, 0.0145], ["C", 0.5012, 0.8362, 0.0129], ["C", 0.498, 0.3385, 0.0138], ["C", 0.6668, 0.6695, 0.0129], ["C", 0.8354, 0.0025, 0.0148], ["C", 0.6696, 0.1686, 0.014], ["C", 0.8299, 0.5008, 0.0141], ["C", 0.9999, 0.8406, 0.0141], ["C", 0.0004, 0.3365, 0.0131], ["Si", 0.1647, 0.6666, 0.0539], ["Si", 0.3322, 0.0009, 0.0547], ["Si", 0.1686, 0.1691, 0.0552], ["Si", 0.3338, 0.5005, 0.0552], ["Si", 0.5004, 0.8333, 0.0554], ["Si", 0.4987, 0.3347, 0.0548], ["Si", 0.6667, 0.6668, 0.0546], ["Si", 0.8341, 0.0002, 0.0554], ["Si", 0.668, 0.1672, 0.0557], ["Si", 0.8329, 0.5003, 0.0551], ["Si", 0.9998, 0.8343, 0.055], ["Si", 0.0003, 0.334, 0.0545], ["C", 0.1667, 0.5, 0.0685], ["C", 0.3333, 0.8333, 0.0685], ["C", 0.1667, 1.0, 0.0685], ["C", 0.3333, 0.3333, 0.0685], ["C", 0.5, 0.6667, 0.0685], ["C", 0.5, 0.1667, 0.0685], ["C", 0.6667, 0.5, 0.0685], ["C", 0.8333, 0.8333, 0.0685], ["C", 0.6667, 1.0, 0.0685], ["C", 0.8333, 0.3333, 0.0685], ["C", 0.0, 0.6667, 0.0685], ["C", 0.0, 0.1667, 0.0685], ["Si", 0.1667, 0.5, 0.1098], ["Si", 0.3333, 0.8333, 0.1098], ["Si", 0.1667, 1.0, 0.1098], ["Si", 0.3333, 0.3333, 0.1098], ["Si", 0.5, 0.6667, 0.1098], ["Si", 0.5, 0.1667, 0.1098], ["Si", 0.6667, 0.5, 0.1098], ["Si", 0.8333, 0.8333, 0.1098], ["Si", 0.6667, 1.0, 0.1098], ["Si", 0.8333, 0.3333, 0.1098], ["Si", 0.0, 0.6667, 0.1098], ["Si", 0.0, 0.1667, 0.1098], ["C", 0.1667, 0.6667, 0.1235], ["C", 0.3333, 0.0, 0.1235], ["C", 0.1667, 0.1667, 0.1235], ["C", 0.3333, 0.5, 0.1235], ["C", 0.5, 0.8333, 0.1235], ["C", 0.5, 0.3333, 0.1235], ["C", 0.6667, 0.6667, 0.1235], ["C", 0.8333, 0.0, 0.1235], ["C", 0.6667, 0.1667, 0.1235], ["C", 0.8333, 0.5, 0.1235], ["C", 0.0, 0.8333, 0.1235], ["C", 0.0, 0.3333, 0.1235], ["Si", 0.1667, 0.6667, 0.1646], ["Si", 0.3333, 0.0, 0.1646], ["Si", 0.1667, 0.1667, 0.1646], ["Si", 0.3333, 0.5, 0.1646], ["Si", 0.5, 0.8333, 0.1646], ["Si", 0.5, 0.3333, 0.1646], ["Si", 0.6667, 0.6667, 0.1646], ["Si", 0.8333, 0.0, 0.1646], ["Si", 0.6667, 0.1667, 0.1646], ["Si", 0.8333, 0.5, 0.1646], ["Si", 0.0, 0.8333, 0.1646], ["Si", 0.0, 0.3333, 0.1646], ["C", 1.0, 0.5, 0.1782], ["C", 0.1667, 0.8333, 0.1782], ["C", 0.0, 0.0, 0.1782], ["C", 0.1667, 0.3333, 0.1782], ["C", 0.3333, 0.6667, 0.1782], ["C", 0.3333, 0.1667, 0.1782], ["C", 0.5, 0.5, 0.1782], ["C", 0.6667, 0.8333, 0.1782], ["C", 0.5, 1.0, 0.1782], ["C", 0.6667, 0.3333, 0.1782], ["C", 0.8333, 0.6667, 0.1782], ["C", 0.8333, 0.1667, 0.1782], ["Si", 1.0, 0.5, 0.2195], ["Si", 0.1667, 0.8333, 0.2195], ["Si", 0.0, 0.0, 0.2195], ["Si", 0.1667, 0.3333, 0.2195], ["Si", 0.3333, 0.6667, 0.2195], ["Si", 0.3333, 0.1667, 0.2195], ["Si", 0.5, 0.5, 0.2195], ["Si", 0.6667, 0.8333, 0.2195], ["Si", 0.5, 1.0, 0.2195], ["Si", 0.6667, 0.3333, 0.2195], ["Si", 0.8333, 0.6667, 0.2195], ["Si", 0.8333, 0.1667, 0.2195], ["C", 0.1667, 0.6667, 0.2333], ["C", 0.3333, 0.0, 0.2333], ["C", 0.1667, 0.1667, 0.2333], ["C", 0.3333, 0.5, 0.2333], ["C", 0.5, 0.8333, 0.2333], ["C", 0.5, 0.3333, 0.2333], ["C", 0.6667, 0.6667, 0.2333], ["C", 0.8333, 0.0, 0.2333], ["C", 0.6667, 0.1667, 0.2333], ["C", 0.8333, 0.5, 0.2333], ["C", 0.0, 0.8333, 0.2333], ["C", 0.0, 0.3333, 0.2333], ["H", 0.1667, 0.6667, 0.2566], ["H", 0.3333, 0.0, 0.2566], ["H", 0.1667, 0.1667, 0.2566], ["H", 0.3333, 0.5, 0.2566], ["H", 0.5, 0.8333, 0.2566], ["H", 0.5, 0.3333, 0.2566], ["H", 0.6667, 0.6667, 0.2566], ["H", 0.8333, 0.0, 0.2566], ["H", 0.6667, 0.1667, 0.2566], ["H", 0.8333, 0.5, 0.2566], ["H", 0.0, 0.8333, 0.2566], ["H", 0.0, 0.3333, 0.2566], ["N", 0.4671, 0.1718, 0.6817], ["Si", 0.4008, 0.6255, 0.6582], ["N", 0.7017, 0.7537, 0.8603], ["O", 0.9506, 0.191, 0.8732], ["O", 0.7519, 0.1361, 0.7778], ["O", 0.4524, 0.0456, 0.7851], ["O", 0.4231, 0.1164, 0.856], ["O", 0.884, 0.4163, 0.7268], ["N", 0.2302, 0.2313, 0.6845], ["O", 0.2126, 0.3818, 0.8722], ["O", 0.884, 0.1619, 0.7233], ["N", 0.4911, 0.5063, 0.9596], ["N", 0.672, 0.3443, 0.7765], ["Si", 0.1769, 0.1986, 0.9488], ["O", 0.8003, 0.9919, 0.8188], ["Si", 0.663, 0.3818, 0.8868], ["O", 0.653, 0.1864, 0.8241], ["O", 0.5308, 0.044, 0.6357], ["Si", 0.871, 0.095, 0.7887], ["O", 0.0222, 0.3179, 0.6764], ["N", 0.194, 0.3582, 0.9626], ["Si", 0.3374, 0.52, 0.9484], ["O", 0.9597, 0.6959, 0.8631], ["O", 0.6513, 0.324, 0.6331], ["Si", 0.8568, 0.0128, 0.6445], ["Si", 0.2921, 0.0387, 0.7937], ["Si", 0.6826, 0.6768, 0.6516], ["O", 0.5632, 0.956, 0.8567], ["O", 0.8024, 0.6594, 0.6329], ["N", 0.0091, 0.6573, 0.9198], ["O", 0.5119, 0.7592, 0.6795], ["Si", 0.0422, 0.8154, 0.8054], ["Si", 0.6287, 0.1719, 0.7895], ["O", 0.2349, 0.767, 0.68], ["Si", 0.1329, 0.3952, 0.7721], ["O", 0.6457, 0.1771, 0.7274], ["O", 0.2965, 0.5114, 0.7856], ["Si", 0.8557, 0.0028, 0.7137], ["O", 0.8544, 0.9475, 0.7722], ["Si", 0.1216, 0.8084, 0.6656], ["N", 0.3305, 0.1936, 0.959], ["Si", 0.2639, 0.5463, 0.8816], ["O", 0.764, 0.0565, 0.9103], ["Si", 0.2447, 0.009, 0.8601], ["O", 0.1504, 0.6044, 0.8792], ["O", 0.8463, 0.0056, 0.6783], ["Ta", 0.8791, 0.505, 0.7634], ["Si", 0.9809, 0.7733, 0.9409], ["N", 0.5829, 0.732, 0.799], ["Si", 0.0334, 0.8618, 0.7445], ["N", 0.9517, 0.9164, 0.719], ["Si", 0.8333, 0.2129, 0.893], ["O", 0.3404, 0.6567, 0.9653], ["O", 0.0295, 0.062, 0.9665], ["Si", 0.8036, 0.254, 0.7128], ["O", 0.2457, 0.665, 0.7295], ["O", 0.9665, 0.4537, 0.6333], ["O", 0.5201, 0.4768, 0.7722], ["O", 0.0385, 0.2289, 0.7863], ["Si", 0.1119, 0.2121, 0.8798], ["O", 0.9554, 0.4736, 0.9638], ["O", 0.6997, 0.4988, 0.8604], ["O", 0.9912, 0.0012, 0.631], ["Si", 0.8691, 0.7352, 0.7057], ["Si", 0.5967, 0.1926, 0.6573], ["N", 0.7031, 0.686, 0.6892], ["Si", 0.2683, 0.8102, 0.7141], ["O", 0.3621, 0.2159, 0.7921], ["O", 0.6847, 0.8485, 0.9645], ["N", 0.8515, 0.1581, 0.6312], ["O", 0.3285, 0.552, 0.9147], ["O", 0.0156, 0.4472, 0.7757], ["Si", 0.4679, 0.5954, 0.7737], ["N", 0.6931, 0.2363, 0.8794], ["O", 0.1677, 0.1148, 0.8637], ["Si", 0.4972, 0.3171, 0.7693], ["O", 0.4919, 0.3253, 0.8998], ["Si", 0.2913, 0.5442, 0.7205], ["O", 0.3354, 0.1745, 0.6332], ["N", 0.12, 0.9363, 0.776], ["N", 0.212, 0.8951, 0.887], ["O", 0.6889, 0.8905, 0.7238], ["Si", 0.485, 0.1327, 0.7172], ["Si", 0.9061, 0.4802, 0.9298], ["Ta", 0.8363, 0.9831, 0.9392], ["O", 0.9295, 0.358, 0.9129], ["O", 0.1863, 0.3524, 0.6333], ["N", 0.8674, 0.7682, 0.8172], ["O", 0.8371, 0.1449, 0.9649], ["Si", 0.773, 0.8397, 0.8007], ["O", 0.7118, 0.8483, 0.6336], ["Si", 0.9038, 0.3073, 0.6535], ["O", 0.9979, 0.6548, 0.7925], ["Ta", 0.5344, 0.3622, 0.9402], ["O", 0.4372, 0.2241, 0.7388], ["N", 0.7589, 0.2526, 0.6762], ["Ta", 0.5678, 0.7872, 0.8429], ["Si", 0.2994, 0.1447, 0.6685], ["O", 0.9621, 0.7122, 0.6803], ["O", 0.1827, 0.9747, 0.6715], ["N", 0.2901, 0.5116, 0.6838], ["Si", 0.183, 0.3386, 0.6701], ["O", 0.1207, 0.7854, 0.631], ["N", 0.7328, 0.4429, 0.9213], ["Si", 0.5732, 0.1134, 0.8543], ["O", 0.6291, 0.3021, 0.9677], ["O", 0.1783, 0.397, 0.7379], ["Si", 0.8056, 0.6765, 0.8519], ["O", 0.1166, 0.1826, 0.9159], ["O", 0.3286, 0.6745, 0.6329], ["Si", 0.5886, 0.7361, 0.7089], ["O", 0.8524, 0.6717, 0.9655], ["N", 0.9131, 0.8716, 0.9259], ["O", 0.4164, 0.9577, 0.7205], ["N", 0.8856, 0.6741, 0.7409], ["N", 0.2007, 0.9368, 0.8246], ["O", 0.1537, 0.8512, 0.7256], ["N", 0.5109, 0.5691, 0.6382], ["Si", 0.0923, 0.7219, 0.8863], ["O", 0.1302, 0.8506, 0.9628], ["O", 0.395, 0.6451, 0.8594], ["N", 0.4669, 0.6274, 0.7352]]}, "structure_after_r2scan": {"lattice_angstrom": [[9.228, 5.328, 0.0], [-9.228, 5.328, 0.0], [0.0, 0.0, 45.881]], "sites_fractional": [["Si", 0.994, 0.4893, 0.5982], ["Si", 0.1596, 0.8231, 0.5972], ["Si", 0.0024, 0.9986, 0.5952], ["Si", 0.1696, 0.3336, 0.5979], ["Si", 0.3312, 0.6655, 0.5975], ["Si", 0.3321, 0.1652, 0.5984], ["Si", 0.4985, 0.5078, 0.5998], ["Si", 0.6706, 0.8324, 0.5957], ["Si", 0.5057, 0.0065, 0.5997], ["Si", 0.6628, 0.331, 0.5977], ["Si", 0.8296, 0.6638, 0.5969], ["Si", 0.8364, 0.1643, 0.5945], ["C", 0.1631, 0.6595, 0.5839], ["C", 0.3322, 0.9959, 0.5856], ["C", 0.168, 0.1666, 0.5836], ["C", 0.3336, 0.5011, 0.5839], ["C", 0.502, 0.8355, 0.5858], ["C", 0.4981, 0.3364, 0.5853], ["C", 0.6653, 0.6653, 0.583], ["C", 0.8336, 0.9967, 0.5817], ["C", 0.6682, 0.1679, 0.5832], ["C", 0.8317, 0.4981, 0.5845], ["C", 0.9978, 0.8299, 0.5832], ["C", 0.0029, 0.3317, 0.5827], ["Si", 0.1656, 0.6644, 0.5427], ["Si", 0.3333, 0.9991, 0.5434], ["Si", 0.1672, 0.167, 0.5425], ["Si", 0.3335, 0.4999, 0.5428], ["Si", 0.5005, 0.8342, 0.5431], ["Si", 0.4994, 0.3346, 0.5434], ["Si", 0.6659, 0.6659, 0.5422], ["Si", 0.8331, 0.9991, 0.5415], ["Si", 0.6664, 0.1669, 0.5424], ["Si", 0.8331, 0.4995, 0.5429], ["Si", 0.9994, 0.8325, 0.5422], ["Si", 0.0012, 0.3337, 0.5422], ["C", 0.1667, 0.5, 0.5288], ["C", 0.3333, 0.8333, 0.5288], ["C", 0.1667, 1.0, 0.5288], ["C", 0.3333, 0.3333, 0.5288], ["C", 0.5, 0.6667, 0.5288], ["C", 0.5, 0.1667, 0.5288], ["C", 0.6667, 0.5, 0.5288], ["C", 0.8333, 0.8333, 0.5288], ["C", 0.6667, 1.0, 0.5288], ["C", 0.8333, 0.3333, 0.5288], ["C", 0.0, 0.6667, 0.5288], ["C", 0.0, 0.1667, 0.5288], ["Si", 0.1667, 0.5, 0.4875], ["Si", 0.3333, 0.8333, 0.4875], ["Si", 0.1667, 1.0, 0.4875], ["Si", 0.3333, 0.3333, 0.4875], ["Si", 0.5, 0.6667, 0.4875], ["Si", 0.5, 0.1667, 0.4875], ["Si", 0.6667, 0.5, 0.4875], ["Si", 0.8333, 0.8333, 0.4875], ["Si", 0.6667, 1.0, 0.4875], ["Si", 0.8333, 0.3333, 0.4875], ["Si", 0.0, 0.6667, 0.4875], ["Si", 0.0, 0.1667, 0.4875], ["C", 0.1667, 0.6667, 0.4738], ["C", 0.3333, 0.0, 0.4738], ["C", 0.1667, 0.1667, 0.4738], ["C", 0.3333, 0.5, 0.4738], ["C", 0.5, 0.8333, 0.4738], ["C", 0.5, 0.3333, 0.4738], ["C", 0.6667, 0.6667, 0.4738], ["C", 0.8333, 0.0, 0.4738], ["C", 0.6667, 0.1667, 0.4738], ["C", 0.8333, 0.5, 0.4738], ["C", 0.0, 0.8333, 0.4738], ["C", 0.0, 0.3333, 0.4738], ["Si", 0.1667, 0.6667, 0.4326], ["Si", 0.3333, 0.0, 0.4326], ["Si", 0.1667, 0.1667, 0.4326], ["Si", 0.3333, 0.5, 0.4326], ["Si", 0.5, 0.8333, 0.4326], ["Si", 0.5, 0.3333, 0.4326], ["Si", 0.6667, 0.6667, 0.4326], ["Si", 0.8333, 0.0, 0.4326], ["Si", 0.6667, 0.1667, 0.4326], ["Si", 0.8333, 0.5, 0.4326], ["Si", 0.0, 0.8333, 0.4326], ["Si", 0.0, 0.3333, 0.4326], ["C", 1.0, 0.5, 0.4191], ["C", 0.1667, 0.8333, 0.4191], ["C", 0.0, 0.0, 0.4191], ["C", 0.1667, 0.3333, 0.4191], ["C", 0.3333, 0.6667, 0.4191], ["C", 0.3333, 0.1667, 0.4191], ["C", 0.5, 0.5, 0.4191], ["C", 0.6667, 0.8333, 0.4191], ["C", 0.5, 1.0, 0.4191], ["C", 0.6667, 0.3333, 0.4191], ["C", 0.8333, 0.6667, 0.4191], ["C", 0.8333, 0.1667, 0.4191], ["Si", 1.0, 0.5, 0.3778], ["Si", 0.1667, 0.8333, 0.3778], ["Si", 0.0, 0.0, 0.3778], ["Si", 0.1667, 0.3333, 0.3778], ["Si", 0.3333, 0.6667, 0.3778], ["Si", 0.3333, 0.1667, 0.3778], ["Si", 0.5, 0.5, 0.3778], ["Si", 0.6667, 0.8333, 0.3778], ["Si", 0.5, 1.0, 0.3778], ["Si", 0.6667, 0.3333, 0.3778], ["Si", 0.8333, 0.6667, 0.3778], ["Si", 0.8333, 0.1667, 0.3778], ["C", 0.1667, 0.6667, 0.364], ["C", 0.3333, 0.0, 0.364], ["C", 0.1667, 0.1667, 0.364], ["C", 0.3333, 0.5, 0.364], ["C", 0.5, 0.8333, 0.364], ["C", 0.5, 0.3333, 0.364], ["C", 0.6667, 0.6667, 0.364], ["C", 0.8333, 0.0, 0.364], ["C", 0.6667, 0.1667, 0.364], ["C", 0.8333, 0.5, 0.364], ["C", 0.0, 0.8333, 0.364], ["C", 0.0, 0.3333, 0.364], ["H", 0.1667, 0.6667, 0.3407], ["H", 0.3333, 0.0, 0.3407], ["H", 0.1667, 0.1667, 0.3407], ["H", 0.3333, 0.5, 0.3407], ["H", 0.5, 0.8333, 0.3407], ["H", 0.5, 0.3333, 0.3407], ["H", 0.6667, 0.6667, 0.3407], ["H", 0.8333, 0.0, 0.3407], ["H", 0.6667, 0.1667, 0.3407], ["H", 0.8333, 0.5, 0.3407], ["H", 0.0, 0.8333, 0.3407], ["H", 0.0, 0.3333, 0.3407], ["Si", 0.989, 0.4925, 0.9982], ["Si", 0.1577, 0.8337, 0.9972], ["Si", 0.0059, 0.0101, 0.0023], ["Si", 0.1701, 0.3404, 0.9998], ["Si", 0.3303, 0.665, 0.9999], ["Si", 0.3349, 0.1738, 0.997], ["Si", 0.5005, 0.5029, 0.9983], ["Si", 0.672, 0.8354, 0.9995], ["Si", 0.5008, 0.0015, 0.0061], ["Si", 0.6614, 0.3303, 0.0018], ["Si", 0.8349, 0.6669, 0.0002], ["Si", 0.8367, 0.1636, 0.999], ["C", 0.1614, 0.6664, 0.011], ["C", 0.3312, 0.0012, 0.0108], ["C", 0.1723, 0.1734, 0.0143], ["C", 0.3357, 0.5039, 0.0143], ["C", 0.5003, 0.8334, 0.0127], ["C", 0.4977, 0.3357, 0.0138], ["C", 0.6668, 0.667, 0.0128], ["C", 0.8347, 0.9997, 0.0148], ["C", 0.6693, 0.1664, 0.014], ["C", 0.8294, 0.4979, 0.0142], ["C", 0.9993, 0.8376, 0.014], ["C", 0.9998, 0.3337, 0.0131], ["Si", 0.1646, 0.6658, 0.0536], ["Si", 0.3322, 0.0003, 0.0546], ["Si", 0.1685, 0.1687, 0.0549], ["Si", 0.3336, 0.5, 0.0549], ["Si", 0.5003, 0.8328, 0.0552], ["Si", 0.4987, 0.3344, 0.0546], ["Si", 0.6667, 0.6662, 0.0543], ["Si", 0.8339, 0.9996, 0.0552], ["Si", 0.668, 0.1668, 0.0555], ["Si", 0.8325, 0.4996, 0.0548], ["Si", 0.9994, 0.8337, 0.0548], ["Si", 0.0002, 0.3332, 0.0543], ["C", 0.1667, 0.5, 0.0685], ["C", 0.3333, 0.8333, 0.0685], ["C", 0.1667, 1.0, 0.0685], ["C", 0.3333, 0.3333, 0.0685], ["C", 0.5, 0.6667, 0.0685], ["C", 0.5, 0.1667, 0.0685], ["C", 0.6667, 0.5, 0.0685], ["C", 0.8333, 0.8333, 0.0685], ["C", 0.6667, 1.0, 0.0685], ["C", 0.8333, 0.3333, 0.0685], ["C", 0.0, 0.6667, 0.0685], ["C", 0.0, 0.1667, 0.0685], ["Si", 0.1667, 0.5, 0.1098], ["Si", 0.3333, 0.8333, 0.1098], ["Si", 0.1667, 1.0, 0.1098], ["Si", 0.3333, 0.3333, 0.1098], ["Si", 0.5, 0.6667, 0.1098], ["Si", 0.5, 0.1667, 0.1098], ["Si", 0.6667, 0.5, 0.1098], ["Si", 0.8333, 0.8333, 0.1098], ["Si", 0.6667, 1.0, 0.1098], ["Si", 0.8333, 0.3333, 0.1098], ["Si", 0.0, 0.6667, 0.1098], ["Si", 0.0, 0.1667, 0.1098], ["C", 0.1667, 0.6667, 0.1235], ["C", 0.3333, 0.0, 0.1235], ["C", 0.1667, 0.1667, 0.1235], ["C", 0.3333, 0.5, 0.1235], ["C", 0.5, 0.8333, 0.1235], ["C", 0.5, 0.3333, 0.1235], ["C", 0.6667, 0.6667, 0.1235], ["C", 0.8333, 0.0, 0.1235], ["C", 0.6667, 0.1667, 0.1235], ["C", 0.8333, 0.5, 0.1235], ["C", 0.0, 0.8333, 0.1235], ["C", 0.0, 0.3333, 0.1235], ["Si", 0.1667, 0.6667, 0.1646], ["Si", 0.3333, 0.0, 0.1646], ["Si", 0.1667, 0.1667, 0.1646], ["Si", 0.3333, 0.5, 0.1646], ["Si", 0.5, 0.8333, 0.1646], ["Si", 0.5, 0.3333, 0.1646], ["Si", 0.6667, 0.6667, 0.1646], ["Si", 0.8333, 0.0, 0.1646], ["Si", 0.6667, 0.1667, 0.1646], ["Si", 0.8333, 0.5, 0.1646], ["Si", 0.0, 0.8333, 0.1646], ["Si", 0.0, 0.3333, 0.1646], ["C", 1.0, 0.5, 0.1782], ["C", 0.1667, 0.8333, 0.1782], ["C", 0.0, 0.0, 0.1782], ["C", 0.1667, 0.3333, 0.1782], ["C", 0.3333, 0.6667, 0.1782], ["C", 0.3333, 0.1667, 0.1782], ["C", 0.5, 0.5, 0.1782], ["C", 0.6667, 0.8333, 0.1782], ["C", 0.5, 1.0, 0.1782], ["C", 0.6667, 0.3333, 0.1782], ["C", 0.8333, 0.6667, 0.1782], ["C", 0.8333, 0.1667, 0.1782], ["Si", 1.0, 0.5, 0.2195], ["Si", 0.1667, 0.8333, 0.2195], ["Si", 0.0, 0.0, 0.2195], ["Si", 0.1667, 0.3333, 0.2195], ["Si", 0.3333, 0.6667, 0.2195], ["Si", 0.3333, 0.1667, 0.2195], ["Si", 0.5, 0.5, 0.2195], ["Si", 0.6667, 0.8333, 0.2195], ["Si", 0.5, 1.0, 0.2195], ["Si", 0.6667, 0.3333, 0.2195], ["Si", 0.8333, 0.6667, 0.2195], ["Si", 0.8333, 0.1667, 0.2195], ["C", 0.1667, 0.6667, 0.2333], ["C", 0.3333, 0.0, 0.2333], ["C", 0.1667, 0.1667, 0.2333], ["C", 0.3333, 0.5, 0.2333], ["C", 0.5, 0.8333, 0.2333], ["C", 0.5, 0.3333, 0.2333], ["C", 0.6667, 0.6667, 0.2333], ["C", 0.8333, 0.0, 0.2333], ["C", 0.6667, 0.1667, 0.2333], ["C", 0.8333, 0.5, 0.2333], ["C", 0.0, 0.8333, 0.2333], ["C", 0.0, 0.3333, 0.2333], ["H", 0.1667, 0.6667, 0.2566], ["H", 0.3333, 0.0, 0.2566], ["H", 0.1667, 0.1667, 0.2566], ["H", 0.3333, 0.5, 0.2566], ["H", 0.5, 0.8333, 0.2566], ["H", 0.5, 0.3333, 0.2566], ["H", 0.6667, 0.6667, 0.2566], ["H", 0.8333, 0.0, 0.2566], ["H", 0.6667, 0.1667, 0.2566], ["H", 0.8333, 0.5, 0.2566], ["H", 0.0, 0.8333, 0.2566], ["H", 0.0, 0.3333, 0.2566], ["N", 0.4659, 0.1598, 0.6816], ["Si", 0.4002, 0.6141, 0.6581], ["N", 0.6985, 0.7331, 0.86], ["O", 0.9507, 0.1798, 0.8726], ["O", 0.7461, 0.1103, 0.7779], ["O", 0.4493, 0.0229, 0.7853], ["O", 0.4214, 0.0995, 0.8562], ["O", 0.8808, 0.3988, 0.7265], ["N", 0.2215, 0.2137, 0.6836], ["O", 0.2138, 0.3691, 0.8721], ["O", 0.8829, 0.1457, 0.7229], ["N", 0.4904, 0.4994, 0.9593], ["N", 0.6683, 0.321, 0.7758], ["Si", 0.1756, 0.1926, 0.9485], ["O", 0.7935, 0.9669, 0.819], ["Si", 0.6618, 0.3665, 0.8863], ["O", 0.6512, 0.1682, 0.824], ["O", 0.5305, 0.0363, 0.6352], ["Si", 0.8661, 0.0711, 0.7889], ["O", 0.022, 0.3097, 0.6762], ["N", 0.1935, 0.3525, 0.9622], ["Si", 0.3383, 0.514, 0.9481], ["O", 0.9563, 0.6762, 0.8635], ["O", 0.6494, 0.3159, 0.6332], ["Si", 0.8555, 0.0048, 0.6447], ["Si", 0.2896, 0.0173, 0.7939], ["Si", 0.6809, 0.6669, 0.6516], ["O", 0.5618, 0.9396, 0.8568], ["O", 0.8018, 0.6546, 0.6325], ["N", 0.0074, 0.6449, 0.9202], ["O", 0.5126, 0.746, 0.6796], ["Si", 0.0412, 0.794, 0.8056], ["Si", 0.6258, 0.1503, 0.7895], ["O", 0.2285, 0.746, 0.6796], ["Si", 0.1295, 0.3718, 0.7717], ["O", 0.6431, 0.1559, 0.7268], ["O", 0.2929, 0.4864, 0.7854], ["Si", 0.8548, 0.9859, 0.7136], ["O", 0.8526, 0.9252, 0.7725], ["Si", 0.12, 0.7943, 0.6655], ["N", 0.3293, 0.1889, 0.959], ["Si", 0.2638, 0.5339, 0.8812], ["O", 0.7643, 0.045, 0.9099], ["Si", 0.2425, 0.9923, 0.8603], ["O", 0.1481, 0.5891, 0.8798], ["O", 0.8449, 0.9892, 0.6783], ["Ta", 0.8776, 0.4846, 0.7634], ["Si", 0.9812, 0.7633, 0.9407], ["N", 0.5804, 0.7079, 0.7991], ["Si", 0.0334, 0.8438, 0.7443], ["N", 0.9495, 0.8983, 0.7192], ["Si", 0.8334, 0.2014, 0.8925], ["O", 0.3393, 0.6504, 0.9648], ["O", 0.0286, 0.057, 0.9664], ["Si", 0.8013, 0.2368, 0.7125], ["O", 0.2413, 0.6447, 0.7292], ["O", 0.964, 0.4455, 0.6332], ["O", 0.5173, 0.4545, 0.771], ["O", 0.0337, 0.2055, 0.7862], ["Si", 0.1115, 0.1993, 0.8793], ["O", 0.9515, 0.4621, 0.9639], ["O", 0.6971, 0.4793, 0.8595], ["O", 0.9899, 0.9947, 0.6309], ["Si", 0.8666, 0.7174, 0.7057], ["Si", 0.5956, 0.183, 0.6571], ["N", 0.701, 0.6702, 0.6891], ["Si", 0.2658, 0.7902, 0.7137], ["O", 0.3601, 0.1946, 0.7922], ["O", 0.6844, 0.8426, 0.9642], ["N", 0.8522, 0.1508, 0.6312], ["O", 0.3314, 0.5414, 0.9141], ["O", 0.0112, 0.4229, 0.7751], ["Si", 0.4649, 0.573, 0.7736], ["N", 0.6914, 0.2209, 0.8793], ["O", 0.1674, 0.1013, 0.8637], ["Si", 0.4936, 0.2942, 0.7691], ["O", 0.4911, 0.3131, 0.8997], ["Si", 0.2894, 0.5255, 0.7205], ["O", 0.3346, 0.1654, 0.6332], ["N", 0.1186, 0.9143, 0.7761], ["N", 0.2068, 0.8812, 0.8878], ["O", 0.6881, 0.8741, 0.7238], ["Si", 0.4823, 0.112, 0.7166], ["Si", 0.9039, 0.4676, 0.9297], ["Ta", 0.8384, 0.9768, 0.9392], ["O", 0.9278, 0.3453, 0.9129], ["O", 0.1873, 0.3459, 0.6331], ["N", 0.8661, 0.747, 0.8171], ["O", 0.8352, 0.1387, 0.9648], ["Si", 0.7701, 0.8159, 0.8006], ["O", 0.7103, 0.8418, 0.6332], ["Si", 0.9033, 0.2996, 0.6536], ["O", 0.9975, 0.6331, 0.7926], ["Ta", 0.5333, 0.3539, 0.9395], ["O", 0.432, 0.1989, 0.7388], ["N", 0.7575, 0.2413, 0.6759], ["Ta", 0.5683, 0.7715, 0.8426], ["Si", 0.2975, 0.132, 0.6684], ["O", 0.9599, 0.6982, 0.6798], ["O", 0.1853, 0.9609, 0.6713], ["N", 0.2909, 0.4979, 0.6836], ["Si", 0.1813, 0.3268, 0.6697], ["O", 0.1177, 0.7759, 0.6308], ["N", 0.7313, 0.4305, 0.9207], ["Si", 0.5712, 0.0961, 0.8543], ["O", 0.628, 0.2955, 0.9674], ["O", 0.176, 0.3764, 0.7375], ["Si", 0.8038, 0.6576, 0.8515], ["O", 0.1135, 0.1724, 0.9157], ["O", 0.3292, 0.6659, 0.6331], ["Si", 0.5866, 0.7196, 0.7091], ["O", 0.8522, 0.6624, 0.9655], ["N", 0.9112, 0.8618, 0.9264], ["O", 0.4165, 0.9369, 0.7186], ["N", 0.8873, 0.6567, 0.7407], ["N", 0.1985, 0.9173, 0.8251], ["O", 0.156, 0.8372, 0.7253], ["N", 0.5106, 0.5614, 0.6376], ["Si", 0.0908, 0.7081, 0.8865], ["O", 0.1299, 0.8434, 0.9627], ["O", 0.3914, 0.6318, 0.8583], ["N", 0.4644, 0.6097, 0.7352]]}, "definitions": "The barrier for holes is the channel's valence edge less the insulator's, and that for electrons is the insulator's conduction edge less the channel's. By our own rule, the glass's valence edge passes over one filled level for every 20 anions, which in oxides usually puts it 0.2 to 0.7 eV under the highest, and with nitrogen can put it further. Its conduction edge passes over up to as many empty levels that are spread over fewer than ten atoms.", "run_times": ["r²SCAN and HSE06 on the channel's crystal (8 atoms): 8 s on 16 vCPUs (Intel Xeon).", "melt, quench and vibrations of the glass with PET-MAD, 6 runs (114 atoms): 1,003 to 2,229 s each on 4 vCPUs (AMD EPYC, Intel Xeon).", "r²SCAN relaxation of the glass in the DFT code, 6 runs (114 atoms): 125 to 352 s each on 16 vCPUs (AMD EPYC).", "levels of the glass in the DFT code, once with HSE06 and twice with dielectric-dependent PBE0, 6 runs (114 atoms): 180 to 346 s each on 16 vCPUs (AMD EPYC, Intel Xeon).", "melt and quench of the insulator on the channel with PET-MAD, 10 runs (290 atoms): 556 to 3,292 s each on 16 vCPUs (AMD EPYC, Intel Xeon).", "r²SCAN relaxation of the stack in the DFT code, 10 runs (386 atoms): 149 to 502 s each on 16 vCPUs (AMD EPYC, Intel Xeon)."]}